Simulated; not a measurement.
{"formula": "Sc2Ni2Sn", "space_group": "P4/mbm", "property": "orbital make-up of the electronic states", "method": {"name": "r²SCAN, with Löwdin's projections of the states", "program": "our DFT code", "known_error": "In our tests on 61 crystals, our DFT code and VASP agreed within 0.05 eV on a centre and 1 point on a share nine times in ten, but another choice of orbitals often changes a share by 10 to 60% of itself, and typically moves a centre by 0.1 eV, or by 0.3 for an early metal's d and 0.7 for a metal's p."}, "notes": ["Our DFT code projects the states on free atoms' orbitals, made orthogonal by Löwdin's method, and our own script averages over energy, so counts and shares are approximate.", "A shell's centre is the mean energy of the middle 80% of its filled states, over all its element's atoms, and its marks are the means around their 10% and 90% points. Its count includes its share of the bonds, so a formally empty shell has one too.", "Energies are from the Fermi level, and states are counted down to −12 eV, or −17 for Sc 3d, Sn 5s and Sn 5p. A shell may have gaps between its marks, so its centre is a mean and needn't be a level. Weight in a distant band can pull a mark far out, and the centre too.", "Densities of states are of both spins, and are converged to about 5%, except beside narrow peaks and in dips. Those at the Fermi level are averaged over about 0.1 eV, so beside a steep edge they take in its tail.", "The rest of the states lies in shells that aren't named, such as most elements' outer s, or in no orbital, as between the atoms. Most metals' empty p shells aren't projected on, so their neighbours' counts and shares take in part of that weight.", "The d shell of Sc is wide enough to take in part of the neighbours' states, so its weight in the filled states and at the Fermi level can be too high.", "These states are calculated without spin–orbit coupling, which would split Sn 5p."], "caution": "The crystal's structure or ground state is in some doubt; see the notes after the results.", "values": {"filled_shells": {"Sc 3d": {"electrons_per_atom": 1.9, "centre_eV": -2.15, "lower_mark_eV": -4.6, "upper_mark_eV": -0.4}, "Ni 3d": {"electrons_per_atom": 8.9, "centre_eV": -1.92, "lower_mark_eV": -2.9, "upper_mark_eV": -1.0}, "Sn 5s": {"electrons_per_atom": 1.4, "centre_eV": -8.04, "lower_mark_eV": -9.4, "upper_mark_eV": -3.8}, "Sn 5p": {"electrons_per_atom": 3.2, "centre_eV": -3.17, "lower_mark_eV": -5.5, "upper_mark_eV": -0.7}}, "states_at_the_fermi_level_per_eV_per_atom": 0.7, "mean_states_per_eV_per_atom_in_ranges_from_the_fermi_level": {"−1.5 to 0 eV": 1.16, "−0.3 to 0 eV": 0.5, "0 to 0.3 eV": 0.68, "0 to 1.5 eV": 0.55}, "shares_at_the_fermi_level_percent": {"Sc 3d": 47, "Ni 3d": 23, "Sn 5p": 9, "Sn 5s": 1, "the rest": 20}, "states_at_the_fermi_level_per_eV_per_atom_of_its_element": {"Sc 3d": 0.82, "Ni 3d": 0.4, "Sn 5s": 0.03, "Sn 5p": 0.33}}, "structure": {"cell": {"a": 7.08, "c": 3.356}, "sites": [["Sc", "4g", 0.1693, 0.6693, 0], ["Ni", "4h", 0.3762, 0.8762, 0.5], ["Sn", "2b", 0, 0, 0.5]], "relaxed_in": "r²SCAN", "starting_structure": "a measured one from the Crystallography Open Database"}, "ground_state": {"method": "r²SCAN", "program": "our DFT code", "energy_above_hull_meV_per_atom": 12, "magnetic_order": "none"}, "notes_on_the_results": {"notes": ["Within 1.5 eV of the Fermi level the density of states, per eV and atom and averaged over about 0.1 eV, is highest (2.81) at −1.45 eV. It stays above half of that from −1.63 to −1.02 eV. Within 1.5 eV of the Fermi level it is lowest (0.37) at +0.75 eV.", "The remaining notes are on the crystal's structure and ground state.", "Learned potentials relaxed some other structures of this formula and put them higher, and DFT didn't calculate them, so one may still be lower."]}, "run_times": {"this_property": ["Our DFT code, r²SCAN single point with density of states (10 atoms, 275 k-points, 2,000-point k-mesh for the density of states): 18 s on 16 vCPUs (AMD EPYC)."]}}